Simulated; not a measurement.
{"formula": "PtSb2", "space_group": "Pa-3", "property": "an insulator's gap by self-consistent GW, the same whatever the starting functional", "method": {"name": "QSGW, starting from the crystal as relaxed in HSE06", "program": "VASP 6.6.1; our DFT code", "as_run": ["QSGW, by VASP on top of our DFT code's G₀W₀, on the structure that HSE06 relaxed in our DFT code, without spin–orbit coupling or phonons. Starting from HSE06, the levels and orbitals are iterated in both G and the screening."], "by_quantity": ["band gap, least direct gap: QSGW"], "in_general": "Quasiparticle self-consistent GW iterates the levels and orbitals until they reproduce themselves, so it doesn't depend on the starting functional. Its screening lacks the attraction between electrons and holes and is too weak, so its gaps were 0.55 eV wider than measured ones on average over 154 crystals (Großmann and colleagues, 2025). Spin–orbit coupling and phonons, which both narrow gaps, are left out. Our DFT code calculates the first step and VASP the further cycles. Our own scripts extrapolate the first step in plane waves and k-points, add the cycles' change, corrected for their coarse mesh, and interpolate onto denser bands."}, "notes": ["Spin–orbit coupling on Pt and Sb can narrow the gap by tenths of an eV or more where their p or d states form a band edge, above all a degenerate one."], "structure": {"cell": {"a": 6.464}, "sites": [["Pt", "4a", 0, 0, 0], ["Sb", "8c", 0.3755, 0.3755, 0.3755]], "relaxed_in": "HSE06", "starting_structure": "a measured one from the Crystallography Open Database"}, "values": {"band_gap_by_QSGW_in_eV": 0.08, "least_direct_gap_by_QSGW_in_eV": 0.26}, "notes_on_the_results": {"notes": ["QSGW, by VASP on top of our DFT code's G₀W₀, on the structure that HSE06 relaxed in our DFT code, without spin–orbit coupling or phonons. Starting from HSE06, the levels and orbitals are iterated in both G and the screening.", "Band gap by QSGW: 0.08 eV, indirect, from a point near k = (0.22, 0, 0) to Γ. At their nearest, the two edges' k-points lie 0.22 Å⁻¹ apart. The least direct gap is 0.26 eV, at a point near k = (0.19, 0, 0). Here k is in the reciprocal axes of the conventional cell.", "Between the two edge states HSE06 gives a gap of 0.11 eV, one step of GW from it gives 0.22 and QSGW gives 0.08.", "Convergence: the first step is our DFT code's, extrapolated in its k-mesh and basis, with a remainder that is fitted to higher cutoffs in small cells. What the cycles add to it is VASP's, on 8 k-points with the screening cut off at 100 eV. A cutoff of 140 eV with more empty bands iterated, on a coarser mesh, changes that by 0.00 eV, which is included. The numerical error is about ±0.18 eV, its largest part from the last cycles' scatter."], "on_the_method": {"caveats": ["The numerical error is about ±0.18 eV, its largest part from the last cycles' scatter."], "uncertainty_of_the_calculation": {"band gap": "0.18 eV"}}}, "run_times": {"this_calculation": ["Our DFT code, G₀W₀@HSE06 quasiparticle energies with their ground state, 2 runs (12 atoms, 709 bands, 100 eV screening cutoff): 4.0 min (2 k-points) and 92 min (16 k-points) on 4 vCPUs.", "Our DFT code, G₀W₀@HSE06 quasiparticle energies with their ground state, 4 runs (12 atoms): from 7.4 min (2 k-points, 780 bands, 105 eV screening cutoff) to 23 min (2 k-points, 2,691 bands, 260 eV screening cutoff) on 16 vCPUs, summing to 53 min.", "Our DFT code, r²SCAN single point with band energies (12 atoms, 250 k-points, bands at 6 k-points): 8 s on 4 vCPUs (AMD EPYC)."]}}